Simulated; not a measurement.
{"formula": "Ni4CuGe", "space_group": "C2/m", "property": "orbital make-up of the electronic states", "method": {"name": "r²SCAN, with Löwdin's projections of the states", "program": "our DFT code", "known_error": "In our tests on 61 crystals, our DFT code and VASP agreed within 0.05 eV on a centre and 1 point on a share nine times in ten, but another choice of orbitals often changes a share by 10 to 60% of itself, and typically moves a centre by 0.1 eV, or by 0.3 for an early metal's d and 0.7 for a metal's p."}, "notes": ["Our DFT code projects the states on free atoms' orbitals, made orthogonal by Löwdin's method, and our own script averages over energy, so counts and shares are approximate.", "A shell's centre is the mean energy of the middle 80% of its filled states, over all its element's atoms, and its marks are the means around their 10% and 90% points. Its count includes its share of the bonds, so a formally empty shell has one too.", "Energies are from the Fermi level, and states are counted down to −12 eV, or −17 for Ge 4s and Ge 4p. A shell may have gaps between its marks, so its centre is a mean and needn't be a level. Weight in a distant band can pull a mark far out, and the centre too.", "Densities of states are of both spins, and are converged to about 5%, except beside narrow peaks and in dips. Those at the Fermi level are averaged over about 0.1 eV, so beside a steep edge they take in its tail.", "The rest of the states lies in shells that aren't named, such as most elements' outer s, or in no orbital, as between the atoms. Most metals' empty p shells aren't projected on, so their neighbours' counts and shares take in part of that weight."], "values": {"filled_shells": {"Ni 3d": {"electrons_per_atom": 8.9, "centre_eV": -1.76, "lower_mark_eV": -3.8, "upper_mark_eV": -0.4}, "Cu 3d": {"electrons_per_atom": 9.7, "centre_eV": -3.32, "lower_mark_eV": -4.6, "upper_mark_eV": -1.5}, "Ge 4s": {"electrons_per_atom": 1.5, "centre_eV": -10.02, "lower_mark_eV": -11.6, "upper_mark_eV": -4.4}, "Ge 4p": {"electrons_per_atom": 3.2, "centre_eV": -4.92, "lower_mark_eV": -7.1, "upper_mark_eV": -1.9}}, "states_at_the_fermi_level_per_eV_per_atom": 0.77, "mean_states_per_eV_per_atom_in_ranges_from_the_fermi_level": {"−1.5 to 0 eV": 1.91, "−0.3 to 0 eV": 1.46, "0 to 0.3 eV": 0.55, "0 to 1.5 eV": 0.43}, "shares_at_the_fermi_level_percent": {"Ni 3d": 81, "Ge 4p": 5, "Cu 3d": 4, "Ge 4s": 2, "the rest": 9}, "states_at_the_fermi_level_per_eV_per_atom_of_its_element": {"Ni 3d": 0.93, "Cu 3d": 0.17, "Ge 4s": 0.094, "Ge 4p": 0.22}}, "structure": {"cell": {"a": 7.855, "b": 3.497, "c": 5.053, "beta": 107.98}, "sites": [["Ni", "4i", 0.3338, 0, 0.1661], ["Ni", "4i", 0.3342, 0, 0.6676], ["Cu", "2a", 0, 0, 0], ["Ge", "2c", 0, 0, 0.5]], "relaxed_in": "r²SCAN", "starting_structure": "a calculated one from the Alexandria database"}, "ground_state": {"method": "r²SCAN", "program": "our DFT code", "energy_above_hull_meV_per_atom": 81, "magnetic_order": "none"}, "notes_on_the_results": {"notes": ["Within 1.5 eV of the Fermi level the density of states, per eV and atom and averaged over about 0.1 eV, is highest (2.63) at −0.40 eV. It stays above half of that from −2.88 to −0.12 eV, which reaches beyond those 1.5 eV. Within 1.5 eV of the Fermi level it is lowest (0.31) at the upper end of that range."]}, "run_times": {"this_property": ["Our DFT code, r²SCAN single point with density of states (6 atoms, 968 k-points, 6,174-point k-mesh for the density of states): 63 s on 16 vCPUs (Intel Xeon)."]}}